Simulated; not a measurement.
{"formula": "Sc2CoRh", "space_group": "P4/mmm", "property": "magnetocrystalline anisotropy and orbital moments", "method": {"name": "r²SCAN with spin–orbit coupling, in the projected form, by second variation, summed by tetrahedra", "program": "dft", "known_error": "On 20 ferromagnetic metals in our tests, given their measured structures and orders, it had the measured easy direction for 16 and the anisotropy constant within a factor of two for 10, but another order can reverse its sign. r²SCAN has no unique form for spins that can tilt. On 60 random magnets with small cells, in the DFT code but with smearing, older PAW data and coarser k-meshes, the spin–orbit part in its multicollinear form, which we trust less, differed from the projected form's by a median of 21%, and had the other sign for 6. In the projected form, second variation came within 10% of self-consistent runs for 56 of the 58 of those that had both."}, "notes": ["The anisotropy is for 0 K, and includes the dipolar energy. We haven't tested the orbital moments against measurements.", "The remaining notes are on the crystal's structure and ground state.", "r²SCAN puts the magnetic metals Cr, Fe and Co too low in energy beside many of their compounds, so one that has been made can seem unstable, most of all where that element is among its competing phases.", "r²SCAN can give a metal moments that are too large, or that the real one lacks, and can choose the wrong order."], "values": {"anisotropy_constant_MJ_per_m3": 0.89, "anisotropy_energy_meV_per_magnetic_atom": 0.36, "easy_axis": "c", "direction_is_clear_of_the_k_point_error": true, "orbital_moments_μB": {"spins along c": {"Co": 0.047}, "spins along a": {"Co": 0.043}}}, "structure": {"cell": {"a": 4.514, "c": 3.165}, "sites": [["Sc", "2e", 0, 0.5, 0.5], ["Co", "1a", 0, 0, 0], ["Rh", "1c", 0.5, 0.5, 0]], "relaxed_in": "r²SCAN", "starting_structure": "a calculated one from the Alexandria database"}, "ground_state": {"method": "r²SCAN", "program": "dft", "energy_above_hull_meV_per_atom": 3, "magnetic_order": "antiferromagnetic"}, "notes_on_the_results": {"notes": ["In the calculated order, spins are parallel out to 3.16 Å, and opposed in all of the Co–Co pairs at 4.51 Å and in all at 5.51 Å. The real crystal's pattern can be another.", "Spin–orbit coupling is added to the collinear state by second variation. In r²SCAN the spin moments within atomic spheres are Co ±1.31 μB.", "The easy axis is c. Spins at right angles to it, along a, cost 0.357 meV per magnetic atom more, so K = 0.89 MJ/m³, to within about 0.01 from the k-points and how they are summed.", "In meV per magnetic atom, the energy along a less that along c is made of +0.342 from spin–orbit coupling in second variation with smearing, +0.011 from removing the smearing and +0.004 from the dipolar fields between the atoms (without a sample's shape). Half the change in each element's spin–orbit energy is Sc −0.041, Co +0.048, Rh +0.327. That splits what two elements cause together equally between them, and would add up to the first part if second order were exact.", "Orbital moments are means over a site's atoms, projected on orthogonalised (Löwdin) atomic orbitals, in second variation, and positive where parallel to the atom's spin.", "The dipolar part is summed over the spin density of the run without spin–orbit coupling. It leaves out each atom's field on itself, taking an atom to be all the points that lie nearest to it. With touching spheres as the atoms, it would be +0.003 meV per magnetic atom, in place of +0.004.", "In its projected form, r²SCAN sees the spin density only along the direction that is being tested, so a tilt of the spins away from that direction has no exchange field.", "The finest k-mesh has 2,592 points. The directions' energies are summed on it by tetrahedra, which have no smearing but converge more slowly with the k-mesh. The density, the spin and orbital moments and the elements' shares have a Gaussian smearing of 0.1 eV. The PAW data and the cutoff, of 561 eV, are the defaults of the DFT code."]}, "run_times": {"this_property": ["r²SCAN single point (8 atoms, 324 k-points, spin-polarised): 43 s on 4 vCPUs (Intel Xeon).", "NumPy and SciPy, dipolar sum over the spin density: 7 s on 4 vCPUs (Intel Xeon).", "r²SCAN single point with force-theorem magnetic anisotropy, continued from the converged state (8 atoms, 324 k-points, 2,592-point k-mesh for the non-self-consistent bands, spin-polarised): 7.7 min on 4 vCPUs (Intel Xeon).", "Together these used 34 vCPU-minutes."]}}